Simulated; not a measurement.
{"formula": "Hf2IrAu", "space_group": "P4/mmm", "property": "Bader charges", "method": {"name": "r²SCAN, with Bader's analysis of the density", "program": "our DFT code", "known_error": "In our tests on over 100 crystals, our DFT code's and VASP's mean charges of an element differed by 0.01 e in the median, and by about 0.3 e at most, in perchlorates, where our DFT code's match a calculation with all the electrons."}, "notes": ["A Bader charge is not an oxidation state: in a salt it's usually smaller, and in an alloy it also counts how the atoms share the space.", "Our own script averages the atoms' charges, and gives any maximum of the density on a bond between two like atoms of a non-metal or metalloid to those atoms.", "Electrons between the atoms, as in an electride, count as an atom's unless the density has a maximum there.", "The values leave out spin–orbit coupling."], "values": {"mean_charges_e": {"Hf": 1.69, "Ir": -1.9, "Au": -1.48}, "mean_basin_volumes_Å3": {"Hf": 13.3, "Ir": 23.1, "Au": 23.8}}, "structure": {"cell": {"a": 3.214, "c": 7.119}, "sites": [["Hf", "2g", 0, 0, 0.2345], ["Ir", "1c", 0.5, 0.5, 0], ["Au", "1d", 0.5, 0.5, 0.5]], "relaxed_in": "r²SCAN", "starting_structure": "a calculated one from the Alexandria database"}, "ground_state": {"method": "r²SCAN", "program": "our DFT code", "energy_above_hull_meV_per_atom": 115, "magnetic_order": "none"}, "run_times": {"this_property": ["Our DFT code, r²SCAN single point with Bader charges (4 atoms, 2,890 k-points): 33 s on 4 vCPUs (Intel Xeon)."]}}